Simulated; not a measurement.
{"formula": "TlBr", "space_group": "Fm-3m", "property": "electronic permittivity and Born charges", "method": {"name": "HSE06 perturbation theory, with the ions held, on the structure from r²SCAN+rVV10", "program": "dft", "known_error": "In our tests of HSE06 on 19 crystals without moments, the electronic permittivity was typically 2% from the measured one, and at worst 35% too low."}, "notes": ["The indices and the reflectance, at normal incidence, hold well below the gap and above the vibrations, and the polarisability is by Clausius and Mossotti's relation.", "The structure's stability wasn't tested in HSE06.", "The values leave out spin–orbit coupling.", "The remaining notes are on the crystal's structure and ground state.", "A real form can lie above another if it is made at high pressure or temperature. DFT can also misrank two forms, as r²SCAN puts rutile above anatase, and hcp Co above bcc.", "Without spin–orbit coupling, the gap in r²SCAN+rVV10 of a halide of Tl or Pb is typically about 10% too narrow.", "With spin–orbit coupling a gap in r²SCAN+rVV10 is usually too narrow, so it needn't be nearer the real one than the gap without."], "values": {"electronic_permittivity": 4.57, "refractive_index": 2.14, "principal_refractive_indices": [2.137, 2.137, 2.137], "birefringence": 0.0, "reflectance_below_the_gap": 0.131, "electronic_polarisability_Å3_per_formula_unit": 9.33, "electronic_permittivity_tensor": [[4.57, 0, 0], [0, 4.57, 0], [0, 0, 4.57]], "born_charges_e": [{"site": "Tl", "mean": 1.89}, {"site": "Br", "mean": -1.89}]}, "measured": ["Measured on TlBr (Pm-3m): electronic permittivity 5.4 (table mostly at 300 K).", "Measured on TlBr (Pm-3m): electronic permittivity 5.34 (290 K).", "Measured on TlBr (CsCl type, Pm-3m): electronic permittivity 5.41.", "Measured on TlBr (Pm-3m): refractive index 2.35 (at 750 nm).", "Measured on TlBr (cubic, Pm-3m): refractive index 2.418 (at 589 nm).", "Measured on TlBr (Pm-3m): refractive index 2.37."], "structure": {"cell": {"a": 6.602}, "sites": [["Tl", "4a", 0, 0, 0], ["Br", "4b", 0.5, 0.5, 0.5]], "relaxed_in": "r²SCAN+rVV10", "starting_structure": "a calculated one from the Materials Project"}, "ground_state": {"method": "r²SCAN+rVV10", "program": "dft", "energy_above_hull_meV_per_atom": 34, "magnetic_order": "none"}, "notes_on_the_results": {"notes": ["The remaining notes are on the crystal's structure and ground state.", "The crystal lies 34 meV per atom above another structure of this formula, a measured one (COD 9008825) in space group Pm-3m."]}, "run_times": {"this_property": ["HSE06 single point (2 atoms, 4×4×4 k-mesh): 5 s on 16 vCPUs (Intel Xeon).", "HSE06 DFPT permittivity and Born charges with their ground state (2 atoms, 4×4×4 k-mesh, 6×6×6 k-mesh for the field's response in a reduced basis, 8×8×8 k-mesh for the sum of the electric susceptibility, 3×3×3 k-mesh for the exact exchange in that response): 35 s on 16 vCPUs (Intel Xeon).", "Together these used 11 vCPU-minutes."]}}